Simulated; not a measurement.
{"formula": "Y4Ru3Au", "space_group": "P4/mmm", "property": "vacancy", "of": {"defect": "Au vacancy", "charge": 0}, "method": {"name": "r²SCAN supercell, relaxed in a fixed cell", "program": "dft", "known_error": "In 25 pure metals the vacancy's energy was 0.3 eV from the measured one on average and up to 1.1 eV off; no alloy or metallic compound was checked, and of magnetic compounds only two oxides, whose O vacancies were 0.3 and 0.9 eV too high."}, "notes": ["It is in a supercell of 64 atoms that repeats every 9.7 Å.", "In the compound the chemical potential of Au is at most its element's, and wherever it is lower, the vacancy costs less by as much.", "The values leave out spin–orbit coupling."], "structure": {"cell": {"a": 3.438, "c": 13.788}, "sites": [["Y", "2g", 0, 0, 0.1209], ["Y", "2g", 0, 0, 0.3621], ["Ru", "1c", 0.5, 0.5, 0], ["Ru", "2h", 0.5, 0.5, 0.248], ["Au", "1d", 0.5, 0.5, 0.5]], "relaxed_in": "r²SCAN", "starting_structure": "a guess, made by putting other elements into another crystal's structure, and relaxing or resizing it with learned potentials"}, "values": {"formation_energy_with_its_atom_put_in_its_element_eV": 1.82, "the_same_with_no_atom_moved_eV": 1.85, "element_as": "fcc Au (space group Fm-3m)", "change_of_net_moment_muB": 0.0}, "ground_state": {"method": "r²SCAN", "program": "dft", "energy_above_hull_meV_per_atom": 5, "magnetic_order": "none"}, "notes_on_the_results": {"notes": ["Relaxing moves the nearest atoms: 8 Y by 0.03 Å inwards; 4 Au by under 0.01 Å; 2 Ru by under 0.01 Å.", "A learned potential (PET-OMat) gave DFT its first guess, and found no other low minimum by pushing the atoms around this vacancy."]}, "run_times": {"this_property": ["The learned potential PET-OMat, relaxations of a supercell with a vacancy (63 atoms, 1 defect position): 20 s on 16 vCPUs (Intel Xeon).", "r²SCAN relaxation in a fixed cell, 2 runs (18 k-points): 21 s (63 atoms, 4 steps) and 28 s (64 atoms, 3 steps) on 16 vCPUs.", "r²SCAN single point, 4 runs (63 atoms): from 22 s (18 k-points, spin-polarised) to 81 s (108 k-points) on 16 vCPUs, summing to 3.2 min.", "r²SCAN single point, 2 runs (8 atoms): 9 s (144 k-points) and 23 s (864 k-points) on 4 vCPUs (Intel Xeon).", "Together these used 71 vCPU-minutes.", "Its runs, timed or not, include those on the perfect crystal, but not any shared ones behind its element's energy."]}}